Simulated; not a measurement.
{"formula": "Ba2Ag2F7", "space_group": "C2/m", "property": "effective masses", "method": {"name": "r²SCAN without spin–orbit coupling or phonons, as the bare bands' conductivity masses, averaged over each edge's carriers at 300 K", "program": "The DFT code and BoltzTraP2 26.3.1"}, "notes": ["A carrier's mass is the harmonic mean over directions.", "The distance to the next band is the least at one k-point, among the states within 0.1 eV of the edge.", "A density-of-states mass is that of one band with both spins which would hold as many carriers.", "The moments are held in their order, which a real crystal may have lost at 300 K. Another order, even of nearly the same energy, can halve or double a heavy mass.", "Values are capped at 50 mₑ. A heavier mass is only rough, and the interpolation's noise can make it far too light.", "Coordinates of k are in the reciprocal axes of the conventional cell.", "The remaining notes are on the crystal's structure and ground state.", "r²SCAN can choose the wrong magnetic order, or give one to a crystal that really has none."], "caution": "Some of these results are doubtful; see the notes after them.", "values": {"electron_mass_mₑ": 30, "electron_masses_by_direction_mₑ": {"at 17° from [10−1]": 19, "along b": 23, "at 5° from [101]": "over 50"}, "electron_density_of_states_mass_mₑ": 15, "effective_density_of_conduction_states_at_300_K_per_cm3": 1.4e+21, "conduction_bottom_at": "near k = (0.57, 0, −0.22)", "distance_to_the_next_conduction_band_of_its_spin_eV": 3.14, "distance_to_the_conduction_bottom_of_the_other_spin_eV": 3.12, "hole_mass_mₑ": 8.7, "hole_masses_by_direction_mₑ": {"at 9° from [10−1]": 6.4, "along b": 8.1, "at 23° from the normal to the ab plane": 16}, "hole_density_of_states_mass_mₑ": 4.5, "effective_density_of_valence_states_at_300_K_per_cm3": 2.4e+20, "valence_top_at": "zone-boundary point k = (0, 0, 0.5)", "distance_to_the_next_valence_band_of_its_spin_eV": 0.48, "distance_to_the_valence_top_of_the_other_spin_eV": 0.25}, "structure": {"cell": {"a": 8.123, "b": 8.513, "c": 5.497, "beta": 97.59}, "sites": [["Ag", "4g", 0, 0.2642, 0], ["Ba", "4i", 0.2408, 0, 0.4201], ["F", "2a", 0, 0, 0], ["F", "4i", 0.4817, 0, 0.7593], ["F", "8j", 0.1722, 0.2224, 0.7292]], "relaxed_in": "r²SCAN", "starting_structure": "a calculated one from the Alexandria database"}, "ground_state": {"method": "r²SCAN", "program": "dft", "energy_above_hull_meV_per_atom": 106, "magnetic_order": "ferromagnetic", "kind_of_order_is_decided_in_this_method": false}, "notes_on_the_results": {"notes": ["Electrons, whose edge lies at a point near k = (0.57, 0, −0.22): 19.4 mₑ at 17° from [10−1], 22.7 along b and 300 at 5° from [101], with a harmonic mean of 30.3. Their density-of-states mass, that of one band with both spins which would hold as many carriers as all their valleys do, is 14.6 mₑ. At the edge's own wavevector, the next band of its spin lies 4.50 eV higher. Among the states within 0.1 eV of the edge, that vertical distance falls to about 3.14 eV. The other spin's edge lies about 3.12 eV higher.", "The gap of these bands, 0.48 eV, is well under HSE06's, 0.84, so their edges may be other states than the real ones, or have other shapes.", "The remaining notes are on the crystal's structure and ground state.", "The magnetic order is undecided, since the lowest states are too close to rank with confidence.", "The gap depends on the order: in r²SCAN and on the same k-points, another state, with opposed spins and no net moment, has a gap that is 0.05 eV wider.", "Without a U, the gap in r²SCAN of a compound with moments on an open d shell can be several times too narrow."], "on_the_method": {"known_error": "We have no test on magnets or on bands as narrow as its electrons' and holes', whose masses depend strongly on the functional, and whose real carriers often hop as small polarons."}}, "run_times": {"this_property": ["r²SCAN single point with band energies, 5 runs (11 atoms, 256 k-points, spin-polarised): from 13 s (bands at 1 k-point) to 36 s (bands at 320 k-points) on 16 vCPUs, summing to 1.9 min.", "BoltzTraP2, band interpolation and Boltzmann transport (11 atoms, 3 bands, 286 irreducible k-points): 3 s on 4 vCPUs (AMD EPYC).", "Together these used 31 vCPU-minutes."]}}